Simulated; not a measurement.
{"formula": "KMnCl3", "space_group": "Pnma", "property": "relaxed structure and formation energy", "method": {"name": "r²SCAN+U (U = 1.7 eV on Mn)", "program": "dft", "known_error": "On oxides and halides with a U in our tests, it missed measured formation enthalpies by 0.03 eV per atom and volumes by 1% on average. Its competing phases and elements may have used any of our builds. Put on one zero, their energies agreed within 0.13 meV per atom in nine of ten, but about one magnetic run in fifty ended in another state."}, "notes": ["A learned potential took the relaxation's first steps, and DFT finished it. No distortion of lower symmetry was looked for, except any that an order of spins or orbitals brings, so the crystal may be unstable against one.", "The hull is built from a list of measured and predicted phases of these elements, in the same method. Most of those were relaxed by a learned potential and then loosely by DFT, which in a few left the potential's cell as it was.", "The energies of the metals with a U, and of O₂, F₂ and Cl₂, each have a shift that is fitted to measured formation enthalpies.", "A label such as Cl1 counts that element's sites, in the structure's order.", "The formation energy is relative to bcc K, Mn's fitted energy and Cl₂'s fitted energy.", "The relaxed crystal is itself among the listed phases, one from the Materials Project.", "In our tests on five chlorides and bromides, the gap in r²SCAN with a U was up to 1.5 eV too narrow.", "r²SCAN+U can choose the wrong magnetic order, or give one to a crystal that really has none."], "caution": "Some of these results are doubtful; see the notes after them.", "values": {"formation_energy_eV_per_atom": -1.909, "energy_above_hull_meV_per_atom": 0, "band_gap_eV": 4.11, "gap_is_direct": false, "least_direct_gap_eV": 4.2, "density_g_per_cm3": 2.7, "volume_Å3_per_atom": 24.65, "magnetic_order": "antiferromagnetic", "kind_of_order_is_decided_in_this_method": false, "net_moment_μB_per_formula_unit": 0.0, "dimensions_of_bonding": 3, "is_polar": false, "nearest_neighbours_Å": {"Mn–Cl": 2.43, "K–Cl": 3.19}, "neighbours": {"K": "9 Cl (8 at 3.19 to 3.39 and 1 at 3.82 Å)", "Mn": "6 Cl at 2.43 to 2.63 Å [MnCl₆ octahedron, angles 83 to 98°]", "Cl1": "1 Mn at 2.43 Å and 4 K (2 at 3.19 and 2 at 3.20 Å)", "Cl2": "2 Mn at 2.57 Å (98° apart) and 3 K (2 at 3.25 and 1 at 3.39 Å)", "Cl3": "3 Mn (1 at 2.58 and 2 at 2.63 Å) and 2 K at 3.30 and 3.82 Å"}, "shortest_distances_of_other_pairs_Å": {"Mn–Mn": 3.86, "K–K": 3.88}, "lowest_mixture_of_other_formulas": [{"formula": "K2Mn3Cl8", "space_group": "C2/m", "share_of_atoms": 0.78, "formation_energy_eV_per_atom": -1.837, "structure_is_from": "Alexandria"}, {"formula": "K4MnCl6", "space_group": "R-3c", "share_of_atoms": 0.22, "formation_energy_eV_per_atom": -2.09, "structure_is_by_analogy": true}], "energy_above_that_mixture_meV_per_atom": -17}, "measured": ["Measured on KMnCl3 (tetragonal perovskite): density 2.67 g/cm³ (flotation in toluene).", "Measured on KMnCl3 (phase not stated): formation enthalpy -223.4 kcal/mol (298 K, solution calorimetry)."], "structure": {"cell": {"a": 8.819, "b": 3.879, "c": 14.41}, "sites": [["K", "4c", 0.0654, 0.25, 0.1768], ["Mn", "4c", 0.3332, 0.25, 0.9457], ["Cl", "4c", 0.2173, 0.25, 0.7925], ["Cl", "4c", 0.328, 0.25, 0.5079], ["Cl", "4c", 0.4802, 0.25, 0.1002]], "relaxed_in": "r²SCAN+U (U = 1.7 eV on Mn)", "before_relaxation": {"source": "a calculated one from the Materials Project", "space_group": "Pnma", "cell": {"a": 8.803, "b": 3.863, "c": 14.362}, "sites": [["K", "4c", 0.0631, 0.25, 0.1752], ["Mn", "4c", 0.3353, 0.25, 0.9448], ["Cl", "4c", 0.2207, 0.25, 0.792], ["Cl", "4c", 0.327, 0.25, 0.5061], ["Cl", "4c", 0.4779, 0.25, 0.1001]]}}, "notes_on_the_results": {"notes": ["Through its 6 Cl, Mn shares edges with 4 Mn. That count leaves out K.", "Another structure of this formula, one from the Materials Project in space group Pnma too, lies 5 meV per atom above the crystal, which counts as a tie, and has nearly the same volume.", "The magnetic order is undecided, since the lowest states are too close to rank with confidence.", "The gap depends on the order: in r²SCAN+U and on the same k-points, another state, with a net moment of 5.0 μB per formula unit, has a gap that is 0.06 eV narrower.", "Occupations of the d shells' natural orbitals, out of 1 for each spin, with U = 1.7 eV on Mn: Mn, majority 1.00 × 4, 0.99 and minority 0.10, 0.08, 0.03, 0.02 × 2.", "The band gap is indirect, from the zone-boundary point k = (0.5, 0, 0) to Γ. The least direct gap lies at a point near k = (0.27, 0, 0.18). Here k is in the reciprocal axes of the conventional cell."]}, "run_times": {"relaxation_and_ground_state": ["r²SCAN+U single point, 7 runs (20 atoms, spin-polarised): from 19 s (20 k-points, light settings) to 30 s (20 k-points) on 4 vCPUs (AMD EPYC), summing to 2.7 min.", "r²SCAN+U single point, 8 runs (spin-polarised): from 8 s (40 atoms, 10 k-points, light settings) to 25 s (20 atoms, 84 k-points) on 16 vCPUs (AMD EPYC), summing to 1.9 min.", "r²SCAN+U relaxation (20 atoms, 20 k-points, spin-polarised, 6 steps): 14 s on 16 vCPUs (AMD EPYC).", "r²SCAN+U single point with band energies, 3 runs (20 atoms, 84 k-points, spin-polarised): from 23 s (bands at 81 k-points) to 36 s (bands at 119 k-points) on 16 vCPUs, summing to 89 s.", "Together these used 68 vCPU-minutes."]}}